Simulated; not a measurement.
{"formula": "Cd2BeO3", "space_group": "Cmc2_1", "property": "dielectric response", "method": {"name": "r²SCAN perturbation theory, at 0 K", "program": "dft", "known_error": "In our tests against measurements, in r²SCAN, electronic permittivities of main-group and closed-shell compounds were typically 4% too high (65 crystals), and static ones under 20 were 4% off (85, mostly measured at room temperature)."}, "notes": ["In our tests on crystals that have gaps under 1.5 eV and no Pb or Bi, the electronic permittivity was up to 40% off.", "The indices and the reflectance, at normal incidence, hold well below the gap and above the vibrations, and the polarisability is by Clausius and Mossotti's relation. A single permittivity is a mean over directions, and the single index and the reflectance follow from the mean electronic permittivity. The principal indices are listed lowest first, and the birefringence is their spread.", "Tensors have x along a and y in the plane of a and b, and a Born tensor is that of the atom at its site's listed position, with a row for each direction of the field. An element's sites are numbered in the structure's order.", "The listed frequencies are harmonic, at Γ and transverse, with each degenerate set given once. Stability away from Γ wasn't calculated.", "The static permittivity is for a cell that keeps its shape, so it leaves out any part from a piezoelectric strain.", "The remaining notes are on the crystal's structure and ground state.", "The gap of an oxide of Zn, Cd, In or tetravalent Sn in r²SCAN is often half the real one."], "caution": "Some of these results are doubtful; see the notes after them.", "structure": {"cell": {"a": 10.066, "b": 5.78, "c": 4.972}, "sites": [["Cd", "8b", 0.1554, 0.186, 0], ["Be", "4a", 0, 0.3484, 0.4795], ["O", "4a", 0, 0.4127, 0.1562], ["O", "8b", 0.1367, 0.1936, 0.5453]], "relaxed_in": "r²SCAN", "starting_structure": "a calculated one from the Alexandria database"}, "values": {"static_permittivity": 11.2, "electronic_permittivity": 4.53, "ionic_permittivity": 6.68, "refractive_index": 2.13, "principal_refractive_indices": [2.117, 2.121, 2.144], "birefringence": 0.027, "reflectance_below_the_gap": 0.13, "electronic_polarisability_Å3_per_formula_unit": 9.33, "static_permittivity_tensor": [[9.9, 0, 0], [0, 9.6, 0], [0, 0, 14.1]], "electronic_permittivity_tensor": [[4.48, 0, 0], [0, 4.5, 0], [0, 0, 4.6]], "born_charges_e": [{"site": "Cd", "mean": 2.3, "tensor": [[2.24, -0.2, -0.1], [0.11, 2.26, 0.06], [0.05, -0.04, 2.4]]}, {"site": "Be", "mean": 1.9, "tensor": [[2.05, 0, 0], [0, 1.89, 0.22], [0, -0.24, 1.76]]}, {"site": "O1", "mean": -2.12, "tensor": [[-1.94, 0, 0], [0, -2.22, 0.23], [0, 0.31, -2.2]]}, {"site": "O2", "mean": -2.19, "tensor": [[-2.3, 0.22, -0.06], [0.11, -2.1, 0.03], [-0.05, 0.03, -2.18]]}], "infrared_active_frequencies_cm-1": [90, 103, 121, 138, 145, 152, 218, 292, 292, 334, 355, 368, 403, 419, 449, 525, 535, 543, 544, 605, 640, 691, 695, 726, 757], "permittivity_that_each_adds": [0.1, 0.01, 0.12, 0.0, 0.1, 0.0, 2.52, 1.11, 1.02, 0.04, 0.01, 0.05, 0.12, 0.06, 0.06, 0.08, 0.0, 0.05, 0.0, 0.24, 0.52, 0.04, 0.02, 0.22, 0.18], "other_optical_frequencies_cm-1": [77, 112, 124, 306, 372, 440, 457, 631], "highest_polar_longitudinal_frequency_cm-1": 823}, "ground_state": {"method": "r²SCAN", "program": "dft", "energy_above_hull_meV_per_atom": 82, "magnetic_order": "none"}, "notes_on_the_results": {"notes": ["The least direct gap is only 1.44 eV in r²SCAN, whose gaps are usually too narrow, so the electronic permittivity and the figures that follow from it may be too large. In our tests r²SCAN's ε∞ was 7% above measurement in GaAs, but 29% in Cu₂O, whose band edge has d states.", "Of the 6.68 that the ions add to the mean permittivity, 2.52 comes from the vibration at 218 cm⁻¹ (kinetic energy 68% O, 22% Cd and 10% Be), 1.11 from that at 292 cm⁻¹ (68% O, 19% Cd and 13% Be) and 1.02 from that at 292 cm⁻¹ (65% O, 21% Cd and 14% Be). The lowest vibration that adds 0.1 or more is at 121 cm⁻¹ (92% Cd), and adds 0.12. The polar vibrations' mean frequency, weighted by what each adds and taken over inverse squares, is 259 cm⁻¹. That leaves out those under 103 cm⁻¹, which together add only 0.10.", "The lowest optical vibration's kinetic energy is 91% Cd, and the highest one's 68% Be and 32% O."]}, "run_times": {"this_property": ["r²SCAN DFPT Γ-point phonons, permittivity and Born charges with their ground state (12 atoms, 160 k-points, further k-points of its own for the field's response): 1.7 min on 16 vCPUs (AMD EPYC)."]}}